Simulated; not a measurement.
{"step": "CH2C(O)CHCHCHCH* → CH2C(O)CHCCHCH* + H*", "face": "Rh(111)", "about": "Part of a network of reactions for the thermal atomic layer deposition of Rh on itself. The slab was cut from the crystal at rev-vdW-DF2's lattice (a = 3.811 Å), and is 6.6 Å thick, with its lowest 50% of atoms held. In rev-vdW-DF2's tests of this slab with Cl, CO and an adatom, a finer k-mesh than the energies' moved an energy of adsorption by up to 0.01 eV (0.6%), a wider cell (where the site was the same) by 0.04 eV (2.1%), and more held layers by 0.06 eV (3.0%), where the percentages are of those energies' mean size. The clean slab has no moment in rev-vdW-DF2, but r²SCAN+rVV10 has a magnetic state that is 3 meV an atom lower, which isn't used.", "method": "Plane-wave PAW DFT in our DFT code. rev-vdW-DF2 made the structures and vibrations, from starts that learned potentials proposed, and r²SCAN+rVV10, optB88-vdW and RPBE are single points on those structures. optB88-vdW is close kin to rev-vdW-DF2, so their agreement shows little, and RPBE has no dispersion, so it binds large fragments too weakly. A star marks what is adsorbed. Each fragment is alone in its cell on a clean face, where a film that grows is crowded and rough. Energies are electronic, with no zero-point energy unless they say so. The slab is Rh64, with its lowest 32 atoms held, in a cell of 1.01 nm² by 22.5 Å, with a dipole correction. Its k-mesh is 2×2 shifted for structures and 3×3 shifted for energies, which are extrapolated from a Gaussian smearing of 0.2 eV. Each energy had a search for lower electronic states. rev-vdW-DF2's also tested for a magnet, and the other methods have spin only where it found one. Wavenumbers are with the slab held still, so by the reduced mass the stretch of a bond to one of its atoms is too low, by up to about half where that atom is much the lighter. Reactants and products are each at their lowest found, and apart, from runs that aren't among those timed here. Atoms count as bonded within 1.22 times the sum of their covalent radii plus 0.1 Å, and hollows of different stacking aren't told apart.", "search": "The learned potential PET-MAD began 18 scans and 40 guesses with the bonds half made, and refined the lowest, which it also tried at 24 other places. Another learned potential climbed from 32 copies of the lowest tops. DFT tried 3 of the lowest paths, and a lower one may exist. Moves between sites and conformers are taken to be faster than the step. One calculator jumped between all these structures, which is the likely cause of any warning on its trajectory's energy.", "known_errors": ["Against 15 barriers of small molecules on Ru, Rh, Ir and NiAl, derived from measurements (three are those of functionals that match molecular beams, one of them RPBE), the mean absolute error was 0.41 eV (46% of the mean size) in rev-vdW-DF2, 0.50 (55%) in r²SCAN+rVV10, 0.35 (39%) in optB88-vdW and 0.16 (18%) in RPBE. On average rev-vdW-DF2 put the 7 from the gas 0.56 eV (77%) too low, the 5 splittings on the surface 0.29 eV (31%) too low and the 3 recombinations 0.28 eV (22%) too high. In rev-vdW-DF2, 29 differences between them of over 0.2 eV (0.87 on average) were 58% off, and 86% had the right sign. So rev-vdW-DF2 missed our pass mark (0.2 eV and 25%, with differences under 50% off and 85% right in sign). RPBE met it. Trends between faces are barely tested. No measured case had a halogen, a precursor or a large ligand, or was on Mo or a silicide.", "A random 162 steps were searched again on PET-MAD alone, about three times as hard and from another seed. In rev-vdW-DF2 its top was over 0.1 eV lower (about 14% of a typical barrier) in 24, and that much higher in 11. Only 10 of the lower ones were converged saddles that lead to the products, and those were at most 0.5 eV lower.", "As a test of the program alone, VASP made r²SCAN+rVV10 single points on the same structures for 1099 steps of smaller fragments without spin. Its barriers differed from our DFT code's by a mean 0.004 eV (0.6% of their mean size), and by at most 0.03."], "outcome": "The top is a saddle that was converged on DFT's forces, with a negative curvature along its mode. DFT relaxations from its two sides gave the structures before and after it. Those could stop at 0.05 eV/Å, so either may be a shelf and no true minimum.", "top_above_the_reactants_eV": {"rev-vdW-DF2": 0.48, "r²SCAN+rVV10": 0.4, "optB88-vdW": 0.58, "RPBE": 0.58, "range": "0.18 eV, 35% of their mean size (0.18 eV without RPBE)"}, "reaction_energy_eV": {"rev-vdW-DF2": -0.07, "r²SCAN+rVV10": -0.19, "optB88-vdW": 0.03, "RPBE": 0.01, "range": "0.22 eV, of values near zero (0.22 eV without RPBE)", "signs": "too near zero to tell"}, "rates": {"about": "By transition-state theory, at kT/h over the highest in free energy of the top and the two sides, with no tunnelling, diffusion or count of equivalent paths. Where two fragments meet, a constant is per site, and is to be multiplied by both coverages. The adsorbate's atoms vibrate harmonically on a rigid slab, with imaginary modes and those under 50 cm⁻¹ raised to that, which understates the entropy of what is loosely bound.", "°C": [200, 300, 400], "forward": {"rev-vdW-DF2_zero_point_change_to_the_top_eV": -0.15, "rev-vdW-DF2_prefactor_over_the_top_at_300_°C_per_s": "8.8e+12", "log10_rate_constant_per_s": {"rev-vdW-DF2": [9.4, 10.1, 10.5], "r²SCAN+rVV10": [10.2, 10.8, 11.1], "optB88-vdW": [8.3, 9.2, 9.8], "RPBE": [8.3, 9.2, 9.8], "range": [1.9, 1.6, 1.3], "range_without_RPBE": [1.9, 1.6, 1.3]}}, "backward": {"rev-vdW-DF2_zero_point_change_to_the_top_eV": -0.01, "rev-vdW-DF2_prefactor_over_the_top_at_300_°C_per_s": "1.0e+13", "log10_rate_constant_per_s": {"rev-vdW-DF2": [7.2, 8.3, 9.0], "r²SCAN+rVV10": [6.8, 7.9, 8.7], "optB88-vdW": [7.2, 8.2, 9.0], "RPBE": [7.0, 8.1, 8.9], "range": [0.4, 0.4, 0.3], "range_without_RPBE": [0.4, 0.4, 0.3]}}}, "in_rev-vdW-DF2": {"apart": {"CH2C(O)CHCHCHCH*": "C to 2 Rh; C to 1 Rh (×5); O to 1 Rh", "CH2C(O)CHCCHCH*": "C to 3 Rh (×2); C to 1 Rh (×4); O to 1 Rh", "H*": "H to 3 Rh"}, "along_the_path": {"before": {"eV_against_the_top_on_the_structures_mesh": -0.38, "parting_C5–H6_Å": 1.12, "bonded": "C to 3 Rh; C to 1 Rh (×3); C to 2 Rh; O to 1 Rh"}, "top": {"eV_against_the_top_on_the_structures_mesh": 0.0, "parting_C5–H6_Å": 1.6, "bonded": "C to 3 Rh (×2); C to 1 Rh (×3); H to 1 Rh; O to 1 Rh"}, "after": {"eV_against_the_top_on_the_structures_mesh": -0.52, "parting_C5–H6_Å": 2.91, "bonded": "C to 3 Rh (×2); C to 1 Rh (×3); H to 3 Rh; O to 1 Rh"}}, "at_the_top": {"bonds_to_the_slab_Å": {"C1–Rh(s)": [2.0, 2.22, 2.49], "C3–Rh(s)": [2.17], "C5–Rh(s)": [2.05, 2.41, 2.43], "H6–Rh(s)": [1.62], "C7–Rh(s)": [2.13], "C10–Rh(s)": [2.14], "O13–Rh(s)": [2.06]}, "own_bonds_Å": {"C1–C3": 1.43, "C3–C5": 1.44, "C5–C7": 1.45, "C7–C9": 1.47, "C9–C10": 1.46, "C9–O13": 1.31}, "bader_charge_e": -0.76, "bader_charges_e": {"C1": -0.24, "C3": -0.06, "C5": -0.15, "C7": -0.09, "C9": 0.69, "C10": -0.11, "O13": -1.04}, "work_function_eV": {"clean": 5.43, "with_it": 4.69}, "d_band_centre_of_the_bonded_atoms_when_clean_eV": -1.77, "largest_move_of_a_slab_atom_Å": 0.14, "wavenumbers_cm-1": "798i 111 126 213 233 324 334 358 381 410 425 447 499 530 543 617 651 708 713 809 866 889 927 980 1000 1132 1140 1184 1191 1320 1345 1372 1406 1851 2871 2985 2997 3014 3070", "structure_Å": "C1 0.00 0.00 1.62; H2 0.18 -0.93 2.19; C3 -1.04 0.83 2.15; H4 -1.67 0.44 2.96; C5 -1.26 2.18 1.71; H6 0.07 3.07 1.73; C7 -2.46 2.88 2.13; H8 -3.19 2.32 2.72; C9 -2.62 4.34 2.13; C10 -3.95 4.94 2.25; H11 -3.94 5.94 2.67; H12 -4.73 4.28 2.64; O13 -1.57 5.11 2.07; Rh(s) -0.14 -1.90 0.01; Rh(s) -1.55 0.41 0.08; Rh(s) 1.22 0.45 0.10; Rh(s) -2.89 2.78 0.04; Rh(s) -0.13 2.83 0.14; Rh(s) -4.22 5.13 0.13; Rh(s) -1.47 5.18 0.02"}}, "run_times": ["a search for a fragment's poses with the learned potential PET-MAD (77 atoms): 1,042 s on 16 vCPUs (Intel Xeon).", "a search for a step's saddles with the learned potential PET-MAD (77 atoms): 636 s on 16 vCPUs (AMD EPYC).", "rev-vdW-DF2 search for a saddle and its ends in our DFT code, with the learned potential PET-MAD choosing the steps, 2 runs (77 atoms): 385 to 478 s each on 16 vCPUs (AMD EPYC, Intel Xeon).", "rev-vdW-DF2 relaxation of a slab in our DFT code (64 atoms): 27 s on 16 vCPUs (AMD EPYC).", "rev-vdW-DF2 single point on a slab in our DFT code, with a search for lower electronic states, 3 runs (64 to 77 atoms): 21 to 766 s each on 16 vCPUs (AMD EPYC, Intel Xeon).", "r²SCAN+rVV10 single point on a slab in our DFT code, with a search for lower electronic states, 2 runs (64 to 77 atoms): 103 to 512 s each on 16 vCPUs (AMD EPYC, Intel Xeon).", "optB88-vdW single point on a slab in our DFT code, with a search for lower electronic states, 2 runs (64 to 77 atoms): 43 to 65 s each on 16 vCPUs (AMD EPYC, Intel Xeon).", "RPBE single point on a slab in our DFT code, with a search for lower electronic states, 2 runs (64 to 77 atoms): 26 to 46 s each on 16 vCPUs (AMD EPYC, Intel Xeon).", "searches for saddles and their ends with a learned potential, and not DFT (77 atoms): 12 s on one shared H100.", "rev-vdW-DF2 force constants of an adsorbate by finite differences in our DFT code, 3 runs (77 atoms): 292 to 621 s each on 16 vCPUs (AMD EPYC, Intel Xeon)."]}